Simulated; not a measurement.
{"formula": "Ho3GaO6", "space_group": "Cmc2_1", "property": "band gap", "method": {"name": "HSE06, without phonons or spin–orbit coupling", "program": "our DFT code"}, "notes": ["Real 4f levels can lie within the gap, and absorb light below it.", "Coordinates of k are in the reciprocal axes of the conventional cell.", "The remaining notes are on the crystal's structure and ground state.", "Ho is calculated as trivalent, with its 4f electrons held in the core, so their moment and levels are left out. Its PAW file is pslibrary's, regenerated with an added f projector that was set by agreement with VASP."], "values": {"band_gap_eV": 5.33, "gap_type": "indirect", "valence_top_at": "zone-boundary point k = (0, 1, 0)", "conduction_bottom_at": "Γ", "least_direct_gap_eV": 5.47, "least_direct_gap_at": "Γ"}, "structure": {"cell": {"a": 8.776, "b": 10.999, "c": 5.372}, "sites": [["Ho", "4a", 0, 0.102, 0], ["Ho", "8b", 0.1929, 0.3949, 0.0484], ["Ga", "4a", 0, 0.3067, 0.5787], ["O", "4a", 0, 0.284, 0.2409], ["O", "4a", 0, 0.4614, 0.7228], ["O", "8b", 0.1585, 0.236, 0.7585], ["O", "8b", 0.1604, 0.0169, 0.2749]], "relaxed_in": "r²SCAN", "starting_structure": "a measured one from the Crystallography Open Database"}, "ground_state": {"method": "r²SCAN", "program": "our DFT code", "energy_above_hull_meV_per_atom": 0, "band_gap_eV": 4.3, "magnetic_order_without_4f_moments": "none"}, "notes_on_the_results": {"on_the_method": {"known_error": "In our tests on crystals other than halides to which it gave 4 to 6 eV, HSE06 missed 14 measured band gaps by 0.4 eV on average, nearly always too narrow, and 28 edges of absorption by as much, either way."}}, "run_times": {"this_property": ["Our DFT code, HSE06 single point with band energies (20 atoms, 36 k-points, bands at 4 k-points): 2.4 min on 16 vCPUs (AMD EPYC)."]}}